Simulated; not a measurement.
{"title": "The binding of Rh–N pairs in Cu", "host": {"structure": "face-centred cubic", "space_group": "Fm-3m (225)", "sites_in_the_supercell": 108, "its_shortest_side_Å": 10.7}, "method": "Plane-wave PAW DFT in VASP 6.6.1, at 0 K and with no zero-point energy, in one periodic supercell of the ideal crystal. The learned potential PET-MAD proposed starts, and r²SCAN relaxed them. PBEsol and RPBE are single points on those structures, scaled to each one's own volume, and might themselves prefer others. All three share r²SCAN's corrections for a denser k-mesh and for elastic images. Relaxations were at a fixed lattice, at 420 eV on a 2×2×2 shifted mesh. The pairs' began shaken, and any symmetry that they nearly ended with was then made exact. The guests' values are from final single points at 500 eV, on a 4×4×4 shifted mesh, with Gaussian smearing of 0.2 eV extrapolated to none. The denser mesh is 6×6×6 shifted, with r²SCAN's density held, so VASP warns of its stress and forces, which aren't used. The potential relaxed 33 placings of the pair, and r²SCAN 3 of those: the nearest few, and the potential's lowest. So a lower form, or a bound one further apart, can have been missed. Sites are compared without the correction for images, with a replaced atom going to the bulk. Alone, Rh was relaxed with spin. No lone moment over 0.15 μB lasted, and the pairs ran without spin. A run with spin began with a few cycles of PBEsol+U, which aren't meant to converge, so that its moments started full. No value has a U.", "definitions": "A binding energy is the total energy of the two lone guests' cells, less that of the pair's cell and the perfect one, so it's positive where they attract. It's corrected for each cell's elastic energy with its periodic images, by point dipoles in an anisotropic continuum, from r²SCAN's stresses and stiffness in all three methods. Each guest is on the site that r²SCAN found lowest for it alone, of those listed as tried, and may shift in a pair. Only the lowest place of each sort is given, and another, such as a second kind of void, can lie within 0.03 eV. The host lacks only the atoms that the guests replace. No further vacancy, antisite or third guest takes part, and nothing precipitates, though any of those may lie far lower. Spins are collinear, with no spin–orbit coupling. A relaxation volume is that by which the free crystal would swell, and a moment is that in the atom's own sphere. A guest's neighbours are the host's atoms up to 0.35 Å beyond its nearest. A lone guest's offset of under 0.1 Å from its site may only be left from a shaken start.", "lab_check": "Pairs of a substitutional and an interstitial guest missed our mark against measurements. For O with Ti, V and Ta in Nb, r²SCAN binds too weakly by 0.19, 0.14 and 0.24 eV (27, 25 and 80%), so its mean error is 37% of their mean binding, where the mark was 30%. The signs and the order are right. Those measurements (Lauf and Altstetter, Acta Metall. 27, 1979) rest on a model of trapping in alloys of a few per cent. No other host, and no interstitial but O, was checked.", "known_errors": "The cell's size is probably the largest error. Going from 108 to 256 atoms moved r²SCAN's binding energy of the closest pair by 0.004 eV (2%) for Al–Al in Cu and 0.005 (10%) for Cu–Cu in Al, but by 0.08 (48%) for Ti–O in Al, whose greatest fell by 0.06 (60%). So one of under about 0.1 eV may be the cell's, even where the methods agree. Relaxing at the coarser settings can leave 0.02 eV, which is 20% of a weak binding of 0.1 eV. In five cases, denser meshes moved r²SCAN's by up to 0.024 eV (at most 14% of a case's largest), and the other two methods', with the shared correction, by up to 0.04 (at most 42%). In two, a higher cutoff with harder datasets moved them by up to 0.008 eV (5%). Those tests moved a lone guest's relaxation volume by up to 1.3 Å³ (20%). A harder search with the same potential, from another seed, found no lower pair in 6 of 6 cases. All these tests were in Al or Cu, but for one of the self-consistent mesh in Mo. Halving the smearing moves a binding energy by 0.005 eV on average (5% of a weak one), and by up to 0.025. No second code has repeated these values.", "host's_volume_per_atom_Å³": {"r²SCAN": 11.39, "PBEsol": 11.31, "RPBE": 12.41}, "lone_guests_in_r²SCAN": {"Rh": {"site": "in place of Cu", "neighbours_Å": "12 Cu at 2.56", "off_its_site_Å": 0.0, "Bader_charge": -0.43, "moment_μB": 0.0, "relaxation_volume_Å³": 3.2, "principal_elastic_dipoles_eV": [3.2, 3.2, 3.2]}, "N": {"site": "between the sites", "other_sites_tried_eV_above_it": {"off-centre in a vacancy of Cu": 0.79}, "neighbours_Å": "6 Cu at 1.92", "Bader_charge": -1.2, "relaxation_volume_Å³": 10.0, "principal_elastic_dipoles_eV": [10.2, 10.2, 10.2]}}, "pairs": [{"distance_Å": 1.93, "binding_energy_eV": {"r²SCAN": 0.118, "PBEsol": 0.16, "RPBE": 0.158}, "of_which_the_corrections_eV": {"for_images": 0.016, "to_the_densest_mesh": -0.025}, "r²SCAN": {"shared_neighbours": 4, "change_in_relaxation_volume_Å³": 0.3, "host's_largest_move_Å": 0.16, "Rh": {"neighbours_Å": "4 Cu at 2.52, 4 Cu at 2.60, 4 Cu at 2.71", "off_its_site_Å": 0.11, "Bader_charge": -0.14}, "N": {"neighbours_Å": "1 Cu at 1.91, 4 Cu at 1.93", "Bader_charge": -1.12}}}, {"distance_Å": 3.09, "binding_energy_eV": {"r²SCAN": -0.058, "PBEsol": -0.064, "RPBE": -0.067}, "of_which_the_corrections_eV": {"for_images": 0.011, "to_the_densest_mesh": -0.017}, "r²SCAN": {"shared_neighbours": 3, "change_in_relaxation_volume_Å³": -0.3, "host's_largest_move_Å": 0.15, "Rh": {"neighbours_Å": "3 Cu at 2.54, 6 Cu at 2.58, 3 Cu at 2.61", "off_its_site_Å": 0.03, "Bader_charge": -0.41}, "N": {"neighbours_Å": "3 Cu at 1.91, 3 Cu at 1.93", "Bader_charge": -1.19}}}, {"distance_Å": 4.07, "binding_energy_eV": {"r²SCAN": 0.004, "PBEsol": 0.0, "RPBE": 0.011}, "of_which_the_corrections_eV": {"for_images": 0.012, "to_the_densest_mesh": -0.019}, "r²SCAN": {"shared_neighbours": 1, "change_in_relaxation_volume_Å³": 0.0, "host's_largest_move_Å": 0.16, "Rh": {"neighbours_Å": "1 Cu at 2.52, 3 Cu at 2.54, 1 Cu at 2.55, 2 Cu at 2.56, 1 Cu at 2.57, 4 Cu at 2.58", "off_its_site_Å": 0.05, "Bader_charge": -0.43}, "N": {"neighbours_Å": "1 Cu at 1.91, 5 Cu at 1.92", "Bader_charge": -1.2}}}], "greatest_binding_energy_of_these_eV": {"r²SCAN": 0.118, "PBEsol": 0.16, "RPBE": 0.158}, "the_methods'_agreement": {"the_closest_form": "attracts in r²SCAN, PBEsol and RPBE", "each_method's_lowest_form": "attracts in r²SCAN, PBEsol and RPBE", "methods_that_prefer_another_form_than_r²SCAN's_by_over_0.02_eV": "none"}, "pairing_constant": {"about": "The number of pairs over the product of the lone guests' numbers, all three counted per host atom, in a dilute solution at equilibrium. It's summed over the listed forms that bind, each by its number of orientations, and has no vibrational or magnetic entropy, so it's good only to an order of magnitude at best. It's less sure where a lone guest rattles on its site, as F does in Cu, whose 24 orientations could as well count as one. The guests may not move fast enough to reach it.", "log10_at_100_°C": {"r²SCAN": 2.4, "PBEsol": 2.9, "RPBE": 2.9}, "log10_at_400_°C": {"r²SCAN": 1.9, "PBEsol": 2.0, "RPBE": 2.1}}, "atoms_near_r²SCAN's_lowest_pair_Å": "Rh 0.00 0.00 0.00; N 0.00 0.00 1.93; Cu 0.00 0.00 3.84; Cu 1.93 0.00 1.91; Cu -1.93 0.00 1.91; Cu 0.00 1.93 1.91; Cu 0.00 -1.93 1.91; Cu 1.84 0.00 -1.72; Cu -1.84 0.00 -1.72; Cu 0.00 1.84 -1.72; Cu 0.00 -1.84 -1.72; Cu 1.84 1.84 0.08; Cu -1.84 1.84 0.08; Cu 1.84 -1.84 0.08; Cu -1.84 -1.84 0.08; Cu 1.81 1.81 3.71; Cu -1.81 1.81 3.71; Cu 1.81 -1.81 3.71; Cu -1.81 -1.81 3.71", "run_times": ["a reference's energy against its size, by r²SCAN in VASP (1 atoms): 138 s on 32 vCPUs (AMD EPYC).", "a reference's energy against its size, by PBEsol in VASP (1 atoms): 50 s on 32 vCPUs (AMD EPYC).", "a reference's energy against its size, by RPBE in VASP (1 atoms): 55 s on 32 vCPUs (AMD EPYC).", "a relaxation by r²SCAN at the quick settings, in VASP, 9 runs (108 to 109 atoms): 539 to 2,268 s each on 32 vCPUs (AMD EPYC, Intel Xeon).", "the strained host, for its stiffness, by r²SCAN in VASP, 6 runs (1 atoms): 391 to 592 s each on 32 vCPUs (AMD EPYC).", "tests of the perfect cell for a distortion and a moment, by r²SCAN in VASP (108 atoms): 4,659 s on 32 vCPUs (AMD EPYC).", "a single point by r²SCAN at the final settings, and on a denser mesh with its density held, in VASP, 7 runs (108 to 109 atoms): 1,331 to 9,930 s each on 32 vCPUs (AMD EPYC).", "a search with the learned potential PET-MAD, 6 runs: 26 to 178 s each on 8 vCPUs (AMD EPYC, Intel Xeon).", "a single point by PBEsol at the final settings, in VASP, 6 runs (108 to 109 atoms): 366 to 2,393 s each on 32 vCPUs (AMD EPYC, Intel Xeon).", "a single point by RPBE at the final settings, in VASP, 6 runs (108 to 109 atoms): 449 to 2,810 s each on 32 vCPUs (AMD EPYC, Intel Xeon)."]}